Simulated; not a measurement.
{"formula": "AgNiCo4S8", "space_group": "F-43m", "property": "altermagnetism and spin splitting", "method": {"name": "r²SCAN", "program": "dft", "known_error": "Its classing of a given order agreed with a second analysis for all 137 antiferromagnets in our tests, so it is as sure as the calculated order and structure."}, "notes": ["In the calculated order, spins are opposed in half of the Ni–Ni pairs at 6.76 Å and in all at 9.55 Å. The real crystal's pattern can be another.", "The remaining notes are on the crystal's structure and ground state.", "Without a U, r²SCAN can turn an insulating sulfide or selenide with moments into a metal, as r²SCAN did GaV₄S₈ in our tests, though most such metals had no gap in HSE06 either.", "r²SCAN can give a metal moments that are too large, or that the real one lacks, and can choose the wrong order."], "structure": {"cell": {"a": 9.554}, "sites": [["Ag", "4a", 0, 0, 0], ["Ni", "4c", 0.25, 0.25, 0.25], ["Co", "16e", 0.6261, 0.6261, 0.6261], ["S", "16e", 0.3856, 0.3856, 0.3856], ["S", "16e", 0.8567, 0.8567, 0.8567]], "relaxed_in": "r²SCAN", "starting_structure": "a calculated one, made by putting other elements into a structure from the Materials Project or the Crystallography Open Database and relaxing it with the learned potential PET-OMat"}, "values": {"is_altermagnet": false, "largest_spin_moment_within_a_sphere_μB": 1.03}, "ground_state": {"method": "r²SCAN", "program": "dft", "energy_above_hull_meV_per_atom": 29, "magnetic_order": "antiferromagnetic"}, "notes_on_the_results": {"notes": ["It isn't an altermagnet, since a translation takes one spin's atoms to the other's, which makes the two spins' bands the same at every k-point. None of the orders that were searched is one."]}}